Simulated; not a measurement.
{"formula": "SrCa2As2", "space_group": "P-3m1", "property": "refractive index and optical absorption", "method": {"name": "r²SCAN+rVV10 by independent particles, moved to HSE06's gap, without excitons, local fields, phonons or spin–orbit coupling", "program": "dft", "known_error": "In our tests on 54 crystals with direct gaps over 1.2 eV, it missed the refractive index measured below the gap by 3% on average, while Abbe numbers were about a quarter too high, and absorption near the edge was often only half the measured."}, "notes": ["The onsets share the error of HSE06's gap. In our tests on 150 semiconductors to which it gave 1 to 4 eV, HSE06 missed the measured gap by 0.3 eV on average, and was up to about 1 eV too narrow in ionic ones.", "The remaining notes are on the crystal's structure and ground state.", "The gap in r²SCAN+rVV10 is typically 20 to 30% too narrow, by our tests."], "values": {"refractive_index_at_long_wavelengths": 2.6, "electronic_permittivity": 6.78, "refractive_index_at_589_nm": 3.02, "refractive_index_at_589_nm_by_polarisation": {"across c": 2.99, "along c": 3.08}, "birefringence_at_long_wavelengths": 0.056, "birefringence_at_589_nm": 0.088, "abbe_number": null, "onset_of_direct_absorption_at_1_per_μm_eV": 2.43, "onset_above_band_gap_eV": 0.27, "onset_of_direct_absorption_at_10_per_μm_eV": 2.67, "direct_absorption_at_589_nm_per_μm": 0, "efficiency_of_an_ideal_solar_cell_0.5_μm_thick_by_direct_absorption_percent": 11.9}, "structure": {"cell": {"a": 4.798, "c": 7.574}, "sites": [["Sr", "1a", 0, 0, 0], ["Ca", "2d", "1/3", "2/3", 0.3532], ["As", "2d", "1/3", "2/3", 0.7575]], "relaxed_in": "r²SCAN+rVV10", "starting_structure": "a calculated one from the Alexandria database"}, "ground_state": {"method": "r²SCAN+rVV10", "program": "dft", "energy_above_hull_meV_per_atom": 0, "magnetic_order": "none"}, "notes_on_the_results": {"notes": ["Every transition is moved up by 0.16 eV, which makes the least direct gap 2.43 eV, as in HSE06. The band gap in HSE06 is 2.16 eV, and without phonons nothing is absorbed between the two.", "The transition across r²SCAN+rVV10's least direct gap, at M, is allowed: its Kane energy 2|p|²/m is 1.37 eV, as a mean over polarisations (2.1 across c and 0.00 along c).", "The polarisations' onsets lie close together: their spread, from where one reaches 1 per μm to where all do, is 0.08 eV.", "Up to 9 eV, the mean ε₂, smoothed, has peaks of 12 at 3.6 eV and 8.7 at 4.8 eV.", "The mean index rises by 0.6168 from 656 to 486 nm, for an Abbe number of 3.3, which doesn't count, since the crystal absorbs at or near those wavelengths.", "Sunlight (AM1.5G) offers 11.3 mA/cm² above the band gap of 2.16 eV, of which a film 500 nm thick on a mirror, with no reflection at its front, absorbs 7.0 by direct transitions. With only the radiative loss of a perfect absorber with that gap, a film's efficiency would be 11.9%."]}, "run_times": {"this_property": ["HSE06 single point with band energies (5 atoms, 75 k-points, bands at 6 k-points): 15 s on 16 vCPUs (AMD EPYC).", "r²SCAN+rVV10 single point with independent-particle optics, 2 runs (5 atoms, 144 k-points): 12 s (1 k-point for the optics, 26 empty bands) and 4.6 min (43 empty bands) on 4 vCPUs (AMD EPYC).", "Together these used 23 vCPU-minutes."]}}